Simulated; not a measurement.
{"formula": "Zr2Co2Al", "space_group": "P4/mbm", "property": "magnetocrystalline anisotropy and orbital moments", "method": {"name": "r²SCAN with spin–orbit coupling, in the projected form, by second variation, summed by tetrahedra, without the spins' canting", "program": "dft", "known_error": "On 20 ferromagnetic metals in our tests, given their measured structures and orders, it had the measured easy direction for 16 and the anisotropy constant within a factor of two for 10, but another order can reverse its sign. r²SCAN has no unique form for spins that can tilt. On 60 random magnets with small cells, in the DFT code but with smearing, older PAW data and coarser k-meshes, the spin–orbit part in its multicollinear form, which we trust less, differed from the projected form's by a median of 21%, and had the other sign for 6."}, "notes": ["The anisotropy is for 0 K, and includes the dipolar energy. We haven't tested the orbital moments against measurements.", "The remaining notes are on the crystal's structure and ground state.", "r²SCAN puts the magnetic metals Cr, Fe and Co too low in energy beside many of their compounds, so one that has been made can seem unstable, most of all where that element is among its competing phases.", "r²SCAN can give a metal moments that are too large, or that the real one lacks, and can choose the wrong order."], "caution": "The crystal's structure or ground state is in some doubt; see the notes after the results.", "structure": {"cell": {"a": 7.031, "c": 3.324}, "sites": [["Zr", "4g", 0.1792, 0.6792, 0], ["Co", "4h", 0.3808, 0.8808, 0.5], ["Al", "2b", 0, 0, 0.5]], "relaxed_in": "r²SCAN", "starting_structure": "a calculated one from the Alexandria database"}, "values": {"anisotropy_constant_MJ_per_m3": -0.4, "anisotropy_energy_meV_per_magnetic_atom": -0.1, "easy_plane_at_right_angles_to": "c", "direction_is_clear_of_the_k_point_error": true, "orbital_moments_μB": {"spins along c": {"Co": 0.054}, "spins along a": {"Co": 0.055}}}, "ground_state": {"method": "r²SCAN", "program": "dft", "energy_above_hull_meV_per_atom": 81, "magnetic_order": "antiferromagnetic"}, "notes_on_the_results": {"notes": ["In the calculated order, spins are parallel out to 3.32 Å, and opposed in all of the Co–Co pairs at 3.97 Å and in none at 4.08 Å. The real crystal's pattern can be another.", "Spin–orbit coupling is added to the collinear state by second variation. In r²SCAN the spin moments within atomic spheres are Co ±1.29 μB.", "The spins lie in the plane at right angles to c. Along c they cost 0.102 meV per magnetic atom more, so K = −0.396 MJ/m³, to within about 0.022 from the k-points and how they are summed.", "In meV per magnetic atom, the energy along a less that along c is made of −0.116 from spin–orbit coupling in second variation with smearing, +0.011 from removing the smearing and +0.003 from the dipolar fields between the atoms (without a sample's shape). Half the change in each element's spin–orbit energy is Zr +0.006, Co −0.121, Al +0.000. That splits what two elements cause together equally between them, and would add up to the first part if second order were exact.", "Orbital moments are means over a site's atoms, projected on orthogonalised (Löwdin) atomic orbitals, in second variation, and positive where parallel to the atom's spin.", "The dipolar part is summed over the spin density of the run without spin–orbit coupling. It leaves out each atom's field on itself, taking an atom to be all the points that lie nearest to it.", "In its projected form, r²SCAN sees the spin density only along the direction that is being tested, so a tilt of the spins away from that direction has no exchange field. Symmetry lets the spins cant when they lie along some of these directions. The projected form leaves out the energy of that canting, which can exceed the whole anisotropy, and reverse its sign.", "The finest k-mesh has 2,048 points. The directions' energies are summed on it by tetrahedra, which have no smearing but converge more slowly with the k-mesh. The density, the spin and orbital moments and the elements' shares have a Gaussian smearing of 0.1 eV. The PAW data and the cutoff, of 561 eV, are the defaults of the DFT code.", "The remaining notes are on the crystal's structure and ground state.", "Another structure of this formula, one from OQMD in space group Immm, lies 14 meV per atom below the crystal."]}, "run_times": {"this_property": ["r²SCAN single point (10 atoms, 256 k-points, spin-polarised): 38 s on 4 vCPUs (Intel Xeon).", "NumPy and SciPy, dipolar sum over the spin density: 5 s on 4 vCPUs (Intel Xeon).", "r²SCAN single point with force-theorem magnetic anisotropy, continued from the converged state (10 atoms, 256 k-points, 2,048-point k-mesh for the non-self-consistent bands, spin-polarised): 5.2 min on 4 vCPUs (Intel Xeon).", "Together these used 24 vCPU-minutes."]}}